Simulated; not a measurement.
{"series": "Ge in place of the Ga on the dangling bonds in a stack of Al₂O₃ on cation-terminated In₀.₅Ga₀.₅As(001)", "what_changes": "the site", "about": "These values are gathered from the members' own records, and the series may have further members that aren't given here. A pair of members is compared in the methods that have both. The methods disagree on it if two put it in opposite orders, each by more than any stated margin, and it's otherwise too close to tell if one is within that margin. Signs are counted likewise. A percentage is null where the mean size is within the margin. Agreement between methods doesn't show that they're right.", "quantities": [{"quantity": "the energy that passivation takes up, in eV, with atoms exchanged with their elements and the Fermi level at mid-gap in In₀.₅Ga₀.₅As", "methods_and_checks": ["Plane-wave PAW DFT, with waves that fade out about a cutoff of 510 eV and end at 561, the one k-point (¼, ¼, ¼) and 0.01 eV of Gaussian smearing. The meta-GGA r²SCAN and the screened hybrid HSE06 each relaxed all the atoms, at a fixed lattice. The learned potential PET-MAD proposed the forms. Each defect is in its lowest held charge, and a group such as OH is whole unless a note says otherwise. A layer's band edges are calculated apart, in the same functional on a k-mesh, and lined up by the potential at its inner atoms. They are the bulk material's, and lack a thin layer's confinement, though a monolayer's are those of the lone sheet. A crystal's have r²SCAN's shift from spin–orbit coupling, which nothing else has, and a glass's lie in the tails of its bands. Against 10 measured activation energies of H₂'s reaction with dangling bonds and of the H's loss, with zero-point terms, HSE06 was 0.35 eV off on average (16% of their size). That missed our marks, but beat predicting no change between like cases. The others' mean misses were: HISS 0.36 eV (17%), r²SCAN 0.39 eV (18%). At the Si and Ge of a channel, its barriers counted from H₂ in the gas were on average 0.33 eV too low (21%), and its energies to free an H atom 0.48 eV too high (18%). Some of the measured barriers count from H₂ dissolved in the oxide, which could move that first error by 0.1 eV (6%) either way. Those are all in Si, SiGe, SiC or SiO₂, and no other material's, passivant's or step's energy was checked. r²SCAN's anharmonic X–H stretches were on average 2.6% from 12 measured ones, some of them on free surfaces. That failed our check, as it did no better between like cases than predicting no change. Against 10 measured levels of dangling bonds at Si and SiC under SiO₂, HSE06 was 0.58 eV off on average (28% of the gap). That failed our check, as it did no better between like cases than predicting no change. On Si its +1/0 levels were on average 0.31 eV too low (28%), and its 0/−1 levels 0.13 eV too high (12%). On SiC those of a C adatom over a second-layer C, which may not be the measured centre, were 2.01 eV too high (62%). Against 46 measured levels of main-group defects in bulk crystals, placed in the middle of such stacks' channels, HSE06 gave a value for 43, and was 0.13 eV off on average (7% of the gap). That missed our marks, but beat predicting no change between like cases. Against 24 measured levels of transition metals placed likewise, HSE06 was 0.18 eV off on average (13% of the gap). That passed our check. Against 9 measured levels in insulators, which are less surely assigned, HSE06 gave a value for 7, and was 0.54 eV off on average (8% of the insulator's calculated gap), mostly too low. That missed our marks, but beat predicting no change between like cases. Against 36 measured valence offsets at insulators, HSE06 was 0.73 eV off on average (36% of their size), mostly too low. That missed our marks, but beat predicting no change between like cases. HSE06's isotropic hyperfine couplings were a median of 22% from 9 measured ones. That missed our marks, but beat predicting no change between like cases. For Al₂O₃ on cation-terminated In₀.₅Ga₀.₅As(001), the HSE06 barrier for holes from In₀.₅Ga₀.₅As into amorphous Al₂O₃, as a mean over its interfaces, is 0.50 eV (19%) under one laboratory's measurement. For Al₂O₃ on cation-terminated In₀.₅Ga₀.₅As(001), the HSE06 barrier for electrons from the valence edge of In₀.₅Ga₀.₅As into amorphous Al₂O₃, as a mean over its interfaces, is 0.08 eV (2%) under the median of 2 laboratories' measurements. On Al₂O₃ on cation-terminated In₀.₅Ga₀.₅As(001): The disorder of so small a cell leaves a built-in field of about 0.5 V/nm in the film, in HSE06, which shifts its levels with depth."], "members": [{"member": "a dangling bond on Ga, backed by two As and one O, at H114, 0.4 Å into the In₀.₅Ga₀.₅As from interface 1, the upper cation-terminated (001) face of In₀.₅Ga₀.₅As under Al₂O₃", "note": "At mid-gap HSE06 has the charge +1 when bare, and 0 with the passivant.", "HSE06": 0.73, "HISS": 0.85, "r²SCAN": 0.64}, {"member": "a dangling bond on Ga, backed by two As and one O, at H122, 0.3 Å into the In₀.₅Ga₀.₅As from interface 2, the lower cation-terminated (001) face of In₀.₅Ga₀.₅As under Al₂O₃", "note": "At mid-gap HSE06 has the charge +1 when bare, and 0 with the passivant. With the passivant: In HSE06's charge +2, +1 and −2 every held start rebonded, so that the defect left the site at which it was made, or spread into the glass. A level to a charge that stayed includes that rearrangement, which needn't be undone when the carrier returns.", "HSE06": 0.97, "HISS": 1.12, "r²SCAN": 0.91}], "agreement": {"margin": 0.05, "all methods": {"on_each_member's_sign": {"agree": 2, "disagree": 0}, "on_each_pair's_order": {"agree": 1, "disagree": 0}}, "HISS against HSE06": {"on_each_member's_sign": {"agree": 2, "disagree": 0}, "on_each_pair's_order": {"agree": 1, "disagree": 0}, "mean_difference": 0.135, "mean_absolute_difference_as_percent_of_the_mean_size": 15.9, "mean_absolute_difference_in_changes_between_members_as_percent_of_their_mean_size": 12.5}, "r²SCAN against HSE06": {"on_each_member's_sign": {"agree": 2, "disagree": 0}, "on_each_pair's_order": {"agree": 1, "disagree": 0}, "mean_difference": -0.075, "mean_absolute_difference_as_percent_of_the_mean_size": 8.8, "mean_absolute_difference_in_changes_between_members_as_percent_of_their_mean_size": 12.5}}}]}